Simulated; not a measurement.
{"formula": "VRh4Pt", "space_group": "Cmmm", "property": "Bader charges", "method": {"name": "r²SCAN, with Bader's analysis of the density", "program": "our DFT code", "known_error": "In our tests on over 100 crystals, our DFT code's and VASP's mean charges of an element differed by 0.01 e in the median, and by about 0.3 e at most, in perchlorates, where our DFT code's match a calculation with all the electrons."}, "notes": ["A Bader charge is not an oxidation state: in a salt it's usually smaller, and in an alloy it also counts how the atoms share the space.", "Our own script averages the atoms' charges, and gives any maximum of the density on a bond between two like atoms of a non-metal or metalloid to those atoms.", "Electrons between the atoms, as in an electride, count as an atom's unless the density has a maximum there.", "The values leave out spin–orbit coupling."], "structure": {"cell": {"a": 3.799, "b": 11.324, "c": 3.848}, "sites": [["V", "2a", 0, 0, 0], ["Rh", "4i", 0, 0.3403, 0], ["Rh", "4j", 0, 0.167, 0.5], ["Pt", "2c", 0.5, 0, 0.5]], "relaxed_in": "r²SCAN", "starting_structure": "a calculated one from the Alexandria database"}, "values": {"mean_charges_e": {"V": 1.35, "Rh": -0.17, "Pt": -0.66}, "mean_basin_volumes_Å3": {"V": 8.9, "Rh": 14.4, "Pt": 16.4}}, "ground_state": {"method": "r²SCAN", "program": "our DFT code", "energy_above_hull_meV_per_atom": 5, "magnetic_order": "none"}, "run_times": {"this_property": ["Our DFT code, r²SCAN single point with Bader charges (6 atoms, 972 k-points): 28 s on 4 vCPUs (AMD EPYC)."]}}